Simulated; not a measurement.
{"formula": "YFeO3", "space_group": "Pnma", "property": "the optical frequencies, with the atoms that move in each", "method": {"name": "lattice dynamics at Γ, starting from the crystal as relaxed in PBE0", "program": "our DFT code", "run_in": "PBE0", "as_run": ["Our DFT code calculated the vibrations at Γ by perturbation theory in PBE0, for the relaxed crystal, in its magnetic order. The force constants come from a coarser k-mesh than usual, on which soft polar vibrations come out too soft."], "in_general": "The harmonic frequencies at the zone centre of the primitive cell are calculated in the ground state's own method and magnetic order, for a metal or an insulator. They leave out the longitudinal shift, anharmonicity and the rest of the zone, so they can't show that a crystal is stable. Against 15 or more crystals' measurements, r²SCAN's and HSE06's highest frequency was typically 2 or 3% off, more if soft. Our DFT code gives the force constants, or VASP the forces on displaced atoms, from which our own scripts take them. The scripts impose the crystal's symmetry and the acoustic sum rule, and find the modes."}, "notes": ["Our DFT code calculated the vibrations at Γ by perturbation theory in PBE0, for the relaxed crystal, in its magnetic order. The force constants come from a coarser k-mesh than usual, on which soft polar vibrations come out too soft."], "values": {"lowest_optical_vibration_at_Γ_in_cm⁻¹": 97, "highest_vibration_at_Γ_without_the_longitudinal_shift_in_cm⁻¹": 668}, "structure": {"cell": {"a": 5.582, "b": 7.607, "c": 5.274}, "sites": [["Y", "4c", 0.0684, 0.25, 0.4813], ["Fe", "4a", 0, 0, 0], ["O", "4c", 0.4588, 0.25, 0.6124], ["O", "8d", 0.1957, 0.558, 0.6934]], "relaxed_in": "PBE0", "starting_structure": "a measured one from the Crystallography Open Database"}, "notes_on_the_results": {"notes": ["Optical vibrations at Γ in cm⁻¹, each with the element that has the largest share of its kinetic energy: 97 (64% Y), 124 (67% Y), 138 (64% Y), 147 (95% Y), 151 (95% Y), 156 (89% Y), 157 (57% O), 169 (55% Fe), 169 (72% Fe), 175 (73% Y), 175 (66% Y), 196 (45% Y), 202 (90% Fe), 215 (64% Fe), 215 (95% Y), 235 (58% O), 238 (55% O), 249 (66% Fe), 261 (76% Fe), 263 (79% O), 274 (73% O), 290 (67% Fe), 308 (67% O), 312 (75% Fe), 314 (45% Fe), 314 (95% O), 315 (85% Fe), 327 (89% O), 342 (99% O), 343 (92% O), 343 (85% O), 357 (80% O), 357 (93% O), 358 (41% O), 360 (97% O), 368 (60% Fe), 409 (80% O), 413 (99% O), 417 (100% O), 421 (99% O), 428 (97% O), 433 (82% O), 472 (100% O), 476 (96% O), 490 (98% O), 497 (99% O), 497 (100% O), 515 (98% O), 523 (98% O), 526 (98% O), 527 (98% O), 548 (100% O), 548 (83% O), 556 (97% O), 625 (95% O), 644 (100% O), 668 (100% O). In a polar crystal these are the transverse frequencies.", "Each element's frequency in cm⁻¹, if one of its atoms moved in every primitive cell, all in step, with the other atoms held, as a root mean square over sites and directions: Y 197, Fe 267 and O 430. The root mean square of all the frequencies at Γ, with the three acoustic ones as zero, is 365 cm⁻¹."]}, "run_times": {"this_calculation": ["Our DFT code, PBE0 DFPT Γ-point phonons with their ground state (20 atoms, 24 k-points, spin-polarised): 40 min on 32 vCPUs (Intel Xeon)."]}}